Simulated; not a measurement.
{"formula": "Pd4AgS", "space_group": "C2/c", "property": "Bader charges", "method": {"name": "r²SCAN, with Bader's analysis of the density", "program": "our DFT code", "known_error": "In our tests on over 100 crystals, our DFT code's and VASP's mean charges of an element differed by 0.01 e in the median, and by about 0.3 e at most, in perchlorates, where our DFT code's match a calculation with all the electrons."}, "notes": ["Sites are numbered by element in the order of the structure's list, and are given only where an element's atoms differ by 0.05 e or more.", "A Bader charge is not an oxidation state: in a salt it's usually smaller, and in an alloy it also counts how the atoms share the space.", "Our own script averages the atoms' charges, and gives any maximum of the density on a bond between two like atoms of a non-metal or metalloid to those atoms.", "Electrons between the atoms, as in an electride, count as an atom's unless the density has a maximum there."], "values": {"mean_charges_e": {"Pd": 0.04, "Ag": 0.11, "S": -0.28}, "charges_of_unlike_sites_e": {"Pd1": -0.03, "Pd2": 0.11}, "mean_basin_volumes_Å3": {"Pd": 16.5, "Ag": 16.6, "S": 13.4}}, "structure": {"cell": {"a": 13.428, "b": 5.316, "c": 5.484, "beta": 101.73}, "sites": [["Pd", "8f", 0.0885, 0.0849, 0.9368], ["Pd", "8f", 0.1774, 0.3861, 0.6057], ["Ag", "4e", 0, 0.4049, 0.25], ["S", "4c", 0.25, 0.25, 0]], "relaxed_in": "r²SCAN", "starting_structure": "a calculated one from the Alexandria database"}, "ground_state": {"method": "r²SCAN", "program": "our DFT code", "energy_above_hull_meV_per_atom": 78, "magnetic_order": "none"}, "run_times": {"this_property": ["Our DFT code, r²SCAN single point with Bader charges (12 atoms, 480 k-points): 24 s on 16 vCPUs (Intel Xeon)."]}}